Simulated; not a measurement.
{"formula": "C15H13BrCl2N2O3", "space_group": "P-1", "property": "electric field gradients and quadrupole couplings", "method": {"name": "r²SCAN+rVV10", "program": "dft", "known_error": "In our tests on 74 crystals, 83 quadrupole couplings of various elements lay typically 10% from the measured ones, and within 25% four times in five, though small ones can be far off."}, "notes": ["The gradients are for atoms at rest. Vzz is the tensor's principal value of largest size. A coupling is the size of eQVzz/h, for the isotope's tabulated quadrupole moment Q (Stone, IAEA, INDC(NDS)-0833, 2021). A site's number counts its element's sites in the structure's order.", "Our tests had no ²H, and no ¹⁴N in a molecule. Where water or a CH₃, NH₃ or NH₄ group turns, a measured coupling is an average, and can be far smaller.", "The remaining notes are on the crystal's structure and ground state.", "In a crystal of molecules, the gap in r²SCAN+rVV10 was typically 35 to 45% narrower than by G₀W₀ in our tests."], "caution": "Some of these results are doubtful; see the notes after them.", "values": {"sites": {"C1": {"Vzz_1e21_V_per_m2": 0.88, "asymmetry": 0.19}, "C2": {"Vzz_1e21_V_per_m2": 3.6, "asymmetry": 0.76}, "C3": {"Vzz_1e21_V_per_m2": 2.06, "asymmetry": 0.59}, "C4": {"Vzz_1e21_V_per_m2": 3.05, "asymmetry": 0.29}, "C5": {"Vzz_1e21_V_per_m2": 0.81, "asymmetry": 0.33}, "C6": {"Vzz_1e21_V_per_m2": 3.68, "asymmetry": 0.76}, "C7": {"Vzz_1e21_V_per_m2": 2.45, "asymmetry": 0.88}, "C8": {"Vzz_1e21_V_per_m2": 3.15, "asymmetry": 0.05}, "C9": {"Vzz_1e21_V_per_m2": -2.92, "asymmetry": 0.84}, "C10": {"Vzz_1e21_V_per_m2": -3.06, "asymmetry": 0.83}, "C11": {"Vzz_1e21_V_per_m2": 2.67, "asymmetry": 0.55}, "C12": {"Vzz_1e21_V_per_m2": 2.51, "asymmetry": 0.36}, "C13": {"Vzz_1e21_V_per_m2": -3.1, "asymmetry": 0.64}, "C14": {"Vzz_1e21_V_per_m2": 3.8, "asymmetry": 0.2}, "C15": {"Vzz_1e21_V_per_m2": -2.3, "asymmetry": 0.54}, "H1": {"Vzz_1e21_V_per_m2": 2.83, "asymmetry": 0.02, "isotope": "2H", "quadrupole_coupling_size_MHz": 0.195, "highest_NQR_line_MHz": 0.148}, "H2": {"Vzz_1e21_V_per_m2": 2.64, "asymmetry": 0.03, "isotope": "2H", "quadrupole_coupling_size_MHz": 0.183, "highest_NQR_line_MHz": 0.138}, "H3": {"Vzz_1e21_V_per_m2": 2.82, "asymmetry": 0.05, "isotope": "2H", "quadrupole_coupling_size_MHz": 0.195, "highest_NQR_line_MHz": 0.149}, "H4": {"Vzz_1e21_V_per_m2": 2.78, "asymmetry": 0.09, "isotope": "2H", "quadrupole_coupling_size_MHz": 0.192, "highest_NQR_line_MHz": 0.148}, "H5": {"Vzz_1e21_V_per_m2": 1.43, "asymmetry": 0.27, "isotope": "2H", "quadrupole_coupling_size_MHz": 0.099, "highest_NQR_line_MHz": 0.081}, "H6": {"Vzz_1e21_V_per_m2": 2.8, "asymmetry": 0.04, "isotope": "2H", "quadrupole_coupling_size_MHz": 0.194, "highest_NQR_line_MHz": 0.147}, "H7": {"Vzz_1e21_V_per_m2": 2.86, "asymmetry": 0.03, "isotope": "2H", "quadrupole_coupling_size_MHz": 0.198, "highest_NQR_line_MHz": 0.15}, "H8": {"Vzz_1e21_V_per_m2": 2.9, "asymmetry": 0.04, "isotope": "2H", "quadrupole_coupling_size_MHz": 0.2, "highest_NQR_line_MHz": 0.152}, "H9": {"Vzz_1e21_V_per_m2": 2.9, "asymmetry": 0.03, "isotope": "2H", "quadrupole_coupling_size_MHz": 0.2, "highest_NQR_line_MHz": 0.152}, "H10": {"Vzz_1e21_V_per_m2": 2.85, "asymmetry": 0.03, "isotope": "2H", "quadrupole_coupling_size_MHz": 0.197, "highest_NQR_line_MHz": 0.149}, "H11": {"Vzz_1e21_V_per_m2": 2.76, "asymmetry": 0.04, "isotope": "2H", "quadrupole_coupling_size_MHz": 0.191, "highest_NQR_line_MHz": 0.145}, "H12": {"Vzz_1e21_V_per_m2": 2.88, "asymmetry": 0.23, "isotope": "2H", "quadrupole_coupling_size_MHz": 0.199, "highest_NQR_line_MHz": 0.16}, "H13": {"Vzz_1e21_V_per_m2": 2.83, "asymmetry": 0.07, "isotope": "2H", "quadrupole_coupling_size_MHz": 0.196, "highest_NQR_line_MHz": 0.15}, "O1": {"Vzz_1e21_V_per_m2": 11.9, "asymmetry": 0.04, "isotope": "17O", "quadrupole_coupling_size_MHz": 7.4, "highest_NQR_line_MHz": 2.22}, "O2": {"Vzz_1e21_V_per_m2": -16.0, "asymmetry": 0.03, "isotope": "17O", "quadrupole_coupling_size_MHz": 9.89, "highest_NQR_line_MHz": 2.97}, "O3": {"Vzz_1e21_V_per_m2": -13.8, "asymmetry": 0.25, "isotope": "17O", "quadrupole_coupling_size_MHz": 8.55, "highest_NQR_line_MHz": 2.53}, "N1": {"Vzz_1e21_V_per_m2": -6.72, "asymmetry": 0.19, "isotope": "14N", "quadrupole_coupling_size_MHz": 3.32, "highest_NQR_line_MHz": 2.65}, "N2": {"Vzz_1e21_V_per_m2": -6.83, "asymmetry": 0.43, "isotope": "14N", "quadrupole_coupling_size_MHz": 3.38, "highest_NQR_line_MHz": 2.9}, "Br": {"Vzz_1e21_V_per_m2": 76.9, "asymmetry": 0.06, "isotope": "79Br", "quadrupole_coupling_size_MHz": 574, "highest_NQR_line_MHz": 287}, "Cl1": {"Vzz_1e21_V_per_m2": 35.8, "asymmetry": 0.17, "Vzz_axis": "towards a neighbouring C", "isotope": "35Cl", "quadrupole_coupling_size_MHz": 70.6, "highest_NQR_line_MHz": 35.5}, "Cl2": {"Vzz_1e21_V_per_m2": 36.2, "asymmetry": 0.15, "Vzz_axis": "towards a neighbouring C", "isotope": "35Cl", "quadrupole_coupling_size_MHz": 71.5, "highest_NQR_line_MHz": 35.9}}}, "structure": {"cell": {"a": 3.804, "b": 12.344, "c": 16.699, "alpha": 73.91, "beta": 87.48, "gamma": 87.47}, "sites": [["C", "2i", 0.0117, 0.3858, 0.3359], ["C", "2i", 0.0607, 0.8469, 0.8876], ["C", "2i", 0.125, 0.1998, 0.0309], ["C", "2i", 0.1599, 0.316, 0.0014], ["C", "2i", 0.174, 0.3059, 0.2889], ["C", "2i", 0.201, 0.1852, 0.3422], ["C", "2i", 0.239, 0.155, 0.6899], ["C", "2i", 0.259, 0.1298, 0.9834], ["C", "2i", 0.3267, 0.3618, 0.9247], ["C", "2i", 0.3326, 0.2226, 0.6117], ["C", "2i", 0.374, 0.9378, 0.4178], ["C", "2i", 0.4202, 0.1753, 0.906], ["C", "2i", 0.4533, 0.2915, 0.8763], ["C", "2i", 0.4705, 0.8245, 0.4429], ["C", "2i", 0.4764, 0.0013, 0.3377], ["H", "2i", -0.0635, 0.4663, 0.2927], ["H", "2i", 0.0182, 0.306, 0.2352], ["H", "2i", 0.0586, 0.3704, 0.0386], ["H", "2i", 0.082, 0.1881, 0.7342], ["H", "2i", 0.1705, 0.9852, 0.802], ["H", "2i", 0.1942, 0.4015, 0.3798], ["H", "2i", 0.2229, 0.6494, 0.6281], ["H", "2i", 0.233, 0.0396, 0.0067], ["H", "2i", 0.2219, 0.9763, 0.4591], ["H", "2i", 0.3897, 0.7749, 0.5046], ["H", "2i", 0.4342, 0.3326, 0.2623], ["H", "2i", 0.5139, 0.1512, 0.2478], ["H", "2i", 0.4767, 0.8787, 0.1314], ["O", "2i", 0.0366, 0.9576, 0.8598], ["O", "2i", 0.0543, 0.1528, 0.4108], ["O", "2i", 0.2244, 0.7866, 0.8503], ["N", "2i", 0.3339, 0.0456, 0.7146], ["N", "2i", 0.3967, 0.1151, 0.3049], ["Br", "2i", 0.1827, 0.3761, 0.5796], ["Cl", "2i", 0.3533, 0.6526, 0.2206], ["Cl", "2i", 0.3769, 0.5056, 0.8901]], "relaxed_in": "r²SCAN+rVV10", "starting_structure": "a measured one from the Crystallography Open Database"}, "ground_state": {"method": "r²SCAN+rVV10", "program": "dft", "energy_above_hull_meV_per_atom": 258, "magnetic_order": "none"}, "notes_on_the_results": {"notes": ["By Löwdin's projections, Cl1's p orbital along the axis of Vzz holds 1.25 electrons, and the two across it 1.92 each on average; Cl2's p orbital along the axis of Vzz holds 1.25 electrons, and the two across it 1.93 each on average. These counts move charge from anions to cations, so they compare only between sites with like neighbours, and to about 0.03 electron. In our tests such counts followed large changes of a gradient, but not always those of about 10%.", "Where the asymmetry is near 1, Vzz's sign and axis say little."]}, "run_times": {"this_property": ["r²SCAN+rVV10 single point with electric field gradients (72 atoms, 60 k-points): 23 s on 16 vCPUs (AMD EPYC).", "r²SCAN+rVV10 single point (72 atoms, 60 k-points): 36 s on 16 vCPUs (AMD EPYC).", "Together these used 16 vCPU-minutes."]}}